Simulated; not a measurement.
{"formula": "Cs2LiRhBr6", "space_group": "P-3m1", "property": "relaxed structure and formation energy", "method": {"name": "r²SCAN+rVV10", "program": "dft"}, "notes": ["A learned potential took the relaxation's first steps, and DFT finished it. No distortion of lower symmetry was looked for, except any that an order of spins or orbitals brings, so the crystal may be unstable against one.", "The hull is built from a list of measured and predicted phases of these elements, in the same method. Most of those were relaxed by a learned potential and then loosely by DFT, which in a few left the potential's cell as it was.", "In our tests the cohesive energies of 22 transition metals missed by 0.4 eV per atom on average, and a compound carries its elements' errors in proportion.", "The formation energy is relative to bcc Cs, bcc Li, fcc Rh and solid Br₂.", "Our list of phases has no other structure of this formula, so none was compared.", "In our tests on compounds of Rh, Ir, Pd, Pt or Au with oxygen or a halogen, the gap in r²SCAN+rVV10 was typically 30 to 50% narrower than HSE06's, which may itself be too wide."], "values": {"formation_energy_eV_per_atom": -1.449, "energy_above_hull_meV_per_atom": 0, "cohesive_energy_eV_per_atom": 3.24, "band_gap_eV": 1.73, "gap_is_direct": false, "least_direct_gap_eV": 1.77, "density_g_per_cm3": 4.71, "volume_Å3_per_atom": 30.18, "magnetic_order": "none", "dimensions_of_bonding": 3, "is_polar": false, "nearest_neighbours_Å": {"Rh–Br": 2.51, "Li–Br": 2.67, "Cs–Br": 3.72}, "neighbours": {"Cs": "12 Br (6 at 3.72, 3 at 3.76 and 3 at 3.98 Å) [CsBr₁₂ anticuboctahedron]", "Li": "6 Br at 2.67 Å [LiBr₆ octahedron, angles 83 to 97°]", "Rh": "6 Br at 2.51 Å [RhBr₆ octahedron]", "Br": "1 Rh at 2.51 Å, 1 Li at 2.67 Å and 4 Cs (2 at 3.72, 1 at 3.76 and 1 at 3.98 Å)"}, "shortest_distances_of_other_pairs_Å": {"Li–Rh": 3.15}, "lowest_mixture_of_other_formulas": [{"formula": "Cs3Rh2Br9", "space_group": "P6_3/mmc", "share_of_atoms": 0.7, "formation_energy_eV_per_atom": -1.253, "structure_is_from": "Alexandria"}, {"formula": "Cs3Li2Br5", "space_group": "Imm2", "share_of_atoms": 0.167, "formation_energy_eV_per_atom": -1.931, "structure_is_from": "the Materials Project"}, {"formula": "LiBr", "space_group": "Fm-3m", "share_of_atoms": 0.133, "formation_energy_eV_per_atom": -1.736, "structure_is_from": "the Materials Project"}], "energy_above_that_mixture_meV_per_atom": -19}, "structure": {"cell": {"a": 7.434, "c": 6.305}, "sites": [["Cs", "2d", "1/3", "2/3", 0.2502], ["Li", "1a", 0, 0, 0], ["Rh", "1b", 0, 0, 0.5], ["Br", "6i", 0.1592, 0.8408, 0.7291]], "relaxed_in": "r²SCAN+rVV10", "before_relaxation": {"source": "a calculated one, made by putting other elements into a structure from the Materials Project or the Crystallography Open Database and relaxing it with the learned potential PET-OMat", "space_group": "P-3m1", "cell": {"a": 7.67, "c": 6.538}, "sites": [["Cs", "2d", "1/3", "2/3", 0.2745], ["Li", "1a", 0, 0, 0], ["Rh", "1b", 0, 0, 0.5], ["Br", "6i", 0.1539, 0.8461, 0.7261]]}}, "notes_on_the_results": {"notes": ["Through its 6 Br, Li shares faces with 2 Rh. Through its 6 Br, Rh shares faces with 2 Li. That count leaves out Cs.", "No moments survive from a start with parallel spins.", "The band gap is indirect, from M to L. The least direct gap lies at L."], "on_the_method": {"known_error": "On compounds with a large volume per atom in our tests, it missed measured formation enthalpies by 0.06 eV per atom and volumes by 1.7% on average. Its competing phases and elements may have used any of our builds. Put on one zero, their energies agreed within 0.13 meV per atom in nine of ten, but about one magnetic run in fifty ended in another state."}}, "run_times": {"relaxation_and_ground_state": ["The learned potential PET-MAD, first guess at the structure, which DFT may not use (10 atoms): 16 s on 4 vCPUs (Intel Xeon).", "r²SCAN+rVV10 single point, 2 runs (10 atoms): 13 s (150 k-points) and 22 s (36 k-points, spin-polarised) on 4 vCPUs (Intel Xeon).", "r²SCAN+rVV10 relaxation (10 atoms, 36 k-points, 6 steps): 26 s on 4 vCPUs (Intel Xeon).", "r²SCAN+rVV10 single point with band energies, 2 runs (10 atoms, 36 k-points): 16 s (bands at 38 k-points) and 19 s (bands at 41 k-points) on 4 vCPUs (Intel Xeon).", "Together these used 7.5 vCPU-minutes."]}}